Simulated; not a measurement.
{"formula": "NaB15", "space_group": "Imma", "property": "relaxed structure and ground state", "method": {"name": "PBEsol", "program": "VASP 6.6.1", "in_general": "The crystal is relaxed with density functional theory in VASP, a plane-wave PAW code, using PBEsol, a GGA functional, with spin. DFT starts from a learned potential's guess (PET-MAD or PET-OMat) where that lies near the starting structure, and from the starting structure too where the guess goes far. A few collinear magnetic orders are tried wherever a moment survives, and the relaxation keeps the starting symmetry unless such an order lowers it. All this is at 0 K, for perfectly ordered crystals, without zero-point energy, spin–orbit coupling, a Hubbard U or long-range dispersion forces. VASP gives the energies, forces and stresses, and our own optimiser moves the atoms and the cell, with the stress corrected for the finite cutoff."}, "values": {"volume_Å3_per_atom": 7.8, "density_g_per_cm3": 2.46, "formation_energy_eV_per_atom": -0.04, "band_gap_eV": 0.0, "magnetic_order": "none"}, "structure": {"cell": {"a": 5.814, "b": 10.264, "c": 8.365}, "sites": [["Na", "4e", 0, 0.25, 0.1605], ["B", "4e", 0, 0.25, 0.7499], ["B", "8h", 0, 0.1, 0.6543], ["B", "8h", 0, 0.1462, 0.8919], ["B", "8h", 0, 0.1649, 0.4548], ["B", "16j", 0.1609, 0.0488, 0.3348], ["B", "16j", 0.2482, 0.0809, 0.5373]], "relaxed_in": "PBEsol", "starting_structure": "a calculated one from the Materials Project", "before_relaxation": {"space_group": "Imma", "cell": {"a": 5.837, "b": 10.263, "c": 8.427}, "sites": [["Na", "4e", 0, 0.25, 0.1617], ["B", "4e", 0, 0.25, 0.7557], ["B", "8h", 0, 0.1026, 0.6514], ["B", "8h", 0, 0.1452, 0.8965], ["B", "8h", 0, 0.1648, 0.4522], ["B", "16j", 0.1605, 0.0471, 0.3343], ["B", "16j", 0.2473, 0.0815, 0.5357]]}}, "notes_on_the_results": {"notes": ["Relaxed NaB₁₅: space group Imma, 32 atoms in the primitive cell, 7.80 Å³ per atom, 2.46 g/cm³", "Neighbours: Na has 16 B at 2.49 to 2.86 Å [4 more B at 3.18 Å]. B1 has 4 B (2 at 1.60 and 2 at 1.73 Å). B2 has 7 B (6 at 1.73 to 1.80 and 1 at 2.04 Å). B3 has 4 B (1 at 1.60, 2 at 1.72 and 1 at 2.04 Å) and 1 Na at 2.49 Å. B4 has 6 B (1 at 1.75, 1 at 1.80 and 4 at 1.82 Å) and 1 Na at 2.61 Å. B5 has 6 B at 1.76 to 1.87 Å and 2 Na at 2.70 and 2.86 Å. B6 has 6 B at 1.72 to 1.82 Å and 1 Na at 2.81 Å. The shortest Na–Na distance is 3.27 Å.", "Formation energy: −0.040 eV per atom, from bcc Na (space group Im-3m) and α-rhombohedral B (space group R-3m).", "Magnetism: no moments survive from a start with parallel spins.", "Band gap (PBEsol): none, as the valence and conduction bands overlap, by at least 0.11 eV. The density of states at the Fermi level, averaged over about 0.1 eV, is under 0.02 per eV per atom."]}, "run_times": {"this_calculation": ["The learned potential PET-MAD, first guess at the structure, which DFT may not use (32 atoms): 14 s on 4 vCPUs (Intel Xeon).", "VASP, PBEsol single point, 2 runs (32 atoms): 35 s (24 k-points, spin-polarised, light settings) and 48 s (192 k-points) on 32 vCPUs (AMD EPYC).", "The learned potential PET-OMat, finite-difference Hessian to precondition DFT's relaxation, 2 runs (32 atoms): 10 to 13 s each on 4 vCPUs (AMD EPYC).", "VASP, PBEsol relaxation, 2 runs (32 atoms): 69 s (45 k-points, 4 steps) and 78 s (75 k-points, 3 steps) on 32 vCPUs.", "VASP, PBEsol single point with band energies (32 atoms, 192 k-points, bands at 409 k-points): 4.4 min on 32 vCPUs (Intel Xeon).", "Together these used 4.5 vCPU-hours."]}}